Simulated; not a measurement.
{"material": "amorphous SiO₂/largely crystalline HfO₂ with an oxide layer of 75% Ti and 25% Lu", "family": "dipole layers between amorphous silica and largely crystalline hafnia", "design": {"dopant": "Ti", "codopant": "Lu", "share": 25}, "added_cations_1e14_per_cm2": {"Lu": 1.81, "Ti": 5.44}, "method": "Learned potentials made this structure. NEP89 quenched the two films, and PET-MAD relaxed them, and then, with every mass set to 25 u, melted the middle of the stack at 5000 K, held it at 3200 K for 4.5 ps, cooled it to 1400 K in 9 ps and then to 100 K, and relaxed it. r²SCAN at 500 eV (PAW, Γ point, dipole correction) then relaxed it for up to 12 steps, towards 0.12 eV/Å. Atoms tagged 0 stayed where the potentials put them, and those tagged 2 moved as one body. The undoped stacks' and crystalline oxides' values were calculated beforehand in the DFT code, with the same PAW files. A threshold shift is the vacuum step of a blank, which is the same stack with a layer of HfO₂, less this stack's.", "check_against_measurements": "This method missed its check: for six elements, differences between mean shifts were 0.32 V off, where 0.25 was allowed and predicting no change gives 0.44. That supports a large change's direction, and not its size. The other quantities are unchecked. No measured shift was compared for Lu. Measured with Ti alone, in other stacks: about +0.25 V for 1 nm of its oxide (Maeng et al., Applied Physics Letters 96, 082905, 2010).", "limits": "There is no silicon channel, gate metal or fixed charge, and the layer was put at the interface by hand. The potentials have no explicit long-range electrostatics. PET-MAD's energies favour large dipoles more than r²SCAN's do, so it probably exaggerates differences between layers. The slab's free faces can set its gap. The melt's height is fixed by an assumed volume for each oxide, which the added thickness mostly repeats.", "note": "This is one small glass. Its step scatters from glass to glass by 0.6 to 1.2 V, depending on the layer, so only the mean of many is a prediction. A state's shares are as the DFT code divides it among the atoms, and another division would give other shares.", "zero_of_the_shifts": "The blank only adds HfO₂ to HfO₂, which should shift nothing, yet its vacuum step lies 0.26 ± 0.05 V from that of the stack with no layer, for an unknown cause. So the zero of these shifts is unsure by about that much, and those from the blank were mostly more negative than the measured ones. This layer's mean shift is negative from the blank and positive from the stack with no layer, so the calculation doesn't show which way it moves a threshold.", "threshold_shift_of_all_cells_V": {"mean": -0.099, "standard_error": 0.064, "cells": 126, "mean_from_the_stack_with_no_layer": 0.167}, "r2SCAN": {"vacuum_step_hafnia_less_silica_eV": -0.319, "slab_gap_eV": 2.888, "highest_filled_state_shares": {"O": 0.95, "Si": 0.0, "Hf": 0.04, "Ti": 0.0, "Lu": 0.0}, "lowest_empty_state_shares": {"O": 0.22, "Si": 0.0, "Hf": 0.03, "Ti": 0.74, "Lu": 0.0}, "threshold_shift_V": -1.24, "largest_force_left_eV_per_angstrom": 0.225, "dopants": {"Lu": {"effective_coordination_number": 5.66, "oxygen_bond_angstrom": 2.246, "share_of_its_oxygens_on_Si": 0.42, "share_of_its_oxygens_on_Hf": 0.75}, "Ti": {"effective_coordination_number": 4.45, "oxygen_bond_angstrom": 1.887, "share_of_its_oxygens_on_Si": 0.48, "share_of_its_oxygens_on_Hf": 0.59}}, "Si_O_Si_bridges": 38, "oxygens_on_one_Si": 19, "O_O_bonds": 0}, "structure_from_the_learned_potentials": {"cell_angstrom": [10.5, 10.5, 29.0], "elements": "O O Si O O O O Si Si O O Si O O O Si O O Si Si Si O O Si O O O Si O O Si Si O O O O O Si Si O O O Si Si O O Si O O Si O O O O O O O O O Si O Si Si O O O O Si Si O O Si O Hf O Hf O Hf Hf O O Hf Hf O O O O Hf O O O O O O O Hf O Hf O Hf O Hf O O Hf O O Hf O O O Hf O Hf O O O O O Hf O O O Hf O O O O Hf Hf O Hf Hf Hf O O O Hf O O O O O Hf O Ti Ti O O O O Ti O O O Lu Ti O O O O O Ti Lu Ti O O", "tags": "01110100010100111001001000001100110001001010111011101010000110101111011111221112112122221122211211111212211122222222111112111212122112122221122211111111111111111111111", "positions_angstrom": [[2.293, 9.936, 7.235], [7.823, 0.714, 10.058], [6.396, 10.019, 14.024], [2.421, 5.433, 12.92], [10.026, 10.475, 7.44], [2.344, 7.404, 14.57], [7.614, 9.796, 6.131], [3.198, 8.731, 6.641], [0.568, 2.601, 8.708], [1.169, 3.828, 14.55], [9.346, 1.275, 5.343], [1.888, 0.686, 13.014], [1.461, 1.271, 8.716], [9.196, 4.045, 5.475], [3.757, 3.227, 13.568], [6.636, 6.443, 9.789], [9.205, 7.278, 12.403], [6.15, 9.936, 8.287], [1.002, 10.329, 8.135], [5.979, 3.779, 10.992], [3.392, 6.002, 7.517], [3.493, 7.612, 7.794], [9.908, 4.866, 11.673], [0.441, 7.893, 5.84], [5.853, 1.203, 6.325], [0.282, 7.858, 7.482], [1.754, 5.787, 7.583], [6.083, 5.442, 6.782], [8.199, 6.299, 10.133], [5.236, 0.141, 10.612], [0.398, 6.431, 8.292], [9.341, 2.633, 6.264], [5.8, 5.318, 10.623], [4.379, 3.217, 10.563], [2.081, 8.043, 5.568], [0.166, 2.857, 7.166], [4.703, 9.292, 6.159], [3.292, 3.784, 9.586], [6.062, 10.117, 6.67], [10.09, 9.16, 5.259], [3.382, 4.87, 15.466], [6.029, 2.026, 8.786], [3.982, 0.354, 15.301], [9.2, 10.286, 6.035], [0.921, 9.39, 9.513], [1.732, 3.579, 9.478], [1.906, 9.033, 10.785], [9.614, 5.577, 7.697], [2.033, 10.4, 11.638], [2.696, 4.315, 14.116], [9.79, 2.569, 9.654], [6.267, 6.156, 8.225], [5.305, 9.833, 15.27], [4.55, 5.86, 6.316], [3.361, 8.715, 10.212], [10.116, 6.56, 5.329], [7.469, 5.895, 6.009], [5.995, 3.833, 6.786], [8.076, 2.392, 7.244], [6.274, 0.526, 9.498], [3.332, 0.578, 13.815], [9.087, 5.544, 6.12], [8.522, 2.089, 10.568], [3.85, 4.76, 8.487], [1.536, 7.854, 11.913], [4.048, 7.569, 12.47], [6.09, 7.863, 10.254], [2.598, 7.108, 12.968], [6.465, 2.39, 7.268], [7.409, 3.279, 10.418], [0.213, 6.566, 9.891], [9.518, 6.329, 11.097], [6.33, 7.23, 19.104], [7.796, 5.007, 16.011], [4.598, 0.614, 21.731], [8.09, 1.876, 23.31], [1.514, 7.992, 17.146], [1.328, 6.348, 19.606], [10.398, 3.458, 12.932], [6.336, 3.027, 23.739], [9.093, 5.576, 14.615], [8.226, 6.358, 19.681], [9.836, 4.461, 22.208], [0.756, 10.49, 13.981], [4.598, 5.864, 21.726], [9.843, 0.585, 23.684], [1.087, 0.619, 21.727], [4.592, 7.123, 23.307], [5.866, 9.359, 12.716], [7.298, 6.969, 15.731], [9.846, 8.276, 23.737], [8.094, 8.592, 21.924], [4.595, 8.59, 21.919], [4.148, 2.433, 18.369], [10.014, 7.154, 19.566], [4.591, 1.876, 23.31], [6.699, 3.381, 17.413], [4.82, 5.959, 19.556], [1.702, 2.551, 19.593], [8.088, 0.137, 19.462], [8.064, 5.448, 17.955], [1.088, 1.876, 23.309], [2.884, 10.312, 19.966], [1.087, 3.343, 21.918], [1.089, 7.127, 23.304], [4.78, 10.064, 18.081], [7.848, 9.614, 17.851], [0.796, 9.627, 15.992], [6.347, 0.585, 23.682], [4.59, 3.338, 21.915], [2.84, 5.834, 23.67], [9.843, 9.713, 22.211], [8.086, 5.869, 21.727], [2.839, 4.457, 22.205], [8.088, 3.342, 21.92], [1.082, 5.867, 21.724], [6.409, 4.743, 20.066], [4.601, 1.83, 15.72], [6.3, 9.914, 20.183], [2.741, 6.551, 16.392], [2.971, 7.482, 19.547], [2.84, 8.274, 23.736], [4.404, 4.918, 17.852], [4.933, 0.832, 19.597], [2.885, 4.832, 20.072], [6.341, 5.834, 23.683], [9.459, 1.736, 19.112], [6.34, 8.275, 23.741], [2.97, 9.134, 18.219], [6.346, 9.709, 22.213], [8.098, 0.618, 21.729], [0.794, 0.773, 19.616], [8.214, 3.348, 18.886], [6.339, 4.46, 22.21], [9.271, 3.532, 17.015], [9.838, 3.028, 23.737], [2.84, 0.584, 23.678], [8.092, 7.124, 23.311], [2.839, 3.025, 23.735], [9.863, 9.9, 20.163], [9.415, 4.556, 20.034], [1.092, 8.593, 21.913], [9.837, 5.835, 23.68], [2.843, 9.709, 22.21], [6.7, 1.147, 13.978], [0.06, 2.7, 16.073], [5.47, 2.755, 14.045], [1.684, 5.371, 17.878], [6.132, 3.442, 12.53], [6.804, 1.805, 19.412], [6.078, 4.033, 15.181], [5.036, 3.396, 16.944], [1.356, 2.155, 12.566], [10.119, 0.861, 16.042], [7.86, 9.388, 14.36], [9.056, 0.714, 14.029], [8.786, 7.397, 14.312], [2.836, 10.129, 16.157], [4.177, 7.633, 17.168], [9.358, 2.778, 14.482], [10.043, 8.264, 15.186], [1.167, 10.266, 17.982], [4.896, 8.789, 11.242], [6.279, 8.442, 17.171], [2.516, 3.58, 18.457], [9.115, 1.923, 12.076], [1.622, 2.815, 16.999]]}, "structure_after_r2SCAN": {"cell_angstrom": [10.5, 10.5, 29.0], "elements": "O O Si O O O O Si Si O O Si O O O Si O O Si Si Si O O Si O O O Si O O Si Si O O O O O Si Si O O O Si Si O O Si O O Si O O O O O O O O O Si O Si Si O O O O Si Si O O Si O Hf O Hf O Hf Hf O O Hf Hf O O O O Hf O O O O O O O Hf O Hf O Hf O Hf O O Hf O O Hf O O O Hf O Hf O O O O O Hf O O O Hf O O O O Hf Hf O Hf Hf Hf O O O Hf O O O O O Hf O Ti Ti O O O O Ti O O O Lu Ti O O O O O Ti Lu Ti O O", "tags": "01110100010100111001001000001100110001001010111011101010000110101111011111221112112122221122211211111212211122222222111112111212122112122221122211111111111111111111111", "positions_angstrom": [[2.293, 9.936, 7.235], [7.85, 0.779, 10.041], [6.068, 10.343, 13.868], [1.999, 5.643, 12.986], [10.026, 10.475, 7.44], [2.438, 7.668, 14.483], [7.614, 9.796, 6.131], [3.198, 8.731, 6.641], [0.568, 2.601, 8.708], [1.032, 3.893, 14.609], [9.346, 1.275, 5.343], [1.739, 1.082, 12.929], [1.461, 1.271, 8.716], [9.196, 4.045, 5.475], [3.635, 3.668, 13.427], [6.603, 6.555, 9.76], [9.116, 7.614, 12.249], [6.15, 9.936, 8.287], [1.002, 10.329, 8.135], [5.996, 3.889, 10.927], [3.392, 6.002, 7.517], [3.493, 7.612, 7.794], [9.718, 5.106, 11.697], [0.441, 7.893, 5.84], [5.853, 1.203, 6.325], [0.282, 7.858, 7.482], [1.754, 5.787, 7.583], [6.083, 5.442, 6.782], [8.176, 6.497, 10.036], [5.305, 0.165, 10.635], [0.398, 6.431, 8.292], [9.341, 2.633, 6.264], [5.791, 5.426, 10.59], [4.417, 3.267, 10.542], [2.081, 8.043, 5.568], [0.166, 2.857, 7.166], [4.703, 9.292, 6.159], [3.292, 3.79, 9.59], [6.062, 10.117, 6.67], [10.09, 9.16, 5.259], [3.131, 5.13, 15.483], [6.029, 2.026, 8.786], [3.783, 0.855, 15.227], [9.2, 10.286, 6.035], [0.811, 9.448, 9.514], [1.741, 3.587, 9.437], [1.773, 9.251, 10.823], [9.614, 5.577, 7.697], [1.772, 10.635, 11.644], [2.471, 4.545, 14.119], [9.789, 2.632, 9.636], [6.267, 6.156, 8.225], [5.09, 10.309, 15.228], [4.55, 5.86, 6.316], [3.236, 9.01, 10.217], [10.116, 6.56, 5.329], [7.469, 5.895, 6.009], [5.995, 3.833, 6.786], [8.076, 2.392, 7.244], [6.304, 0.538, 9.491], [3.189, 1.014, 13.706], [9.087, 5.544, 6.12], [8.499, 2.188, 10.52], [3.85, 4.76, 8.487], [1.433, 8.076, 11.929], [3.92, 7.395, 12.187], [6.016, 7.961, 10.215], [2.488, 7.25, 12.904], [6.465, 2.39, 7.268], [7.401, 3.376, 10.308], [0.212, 6.629, 9.88], [9.45, 6.554, 11.043], [6.094, 8.034, 18.956], [7.454, 5.681, 15.879], [4.289, 1.475, 21.473], [7.781, 2.737, 23.052], [1.347, 8.514, 16.972], [0.929, 7.054, 19.347], [10.306, 3.695, 12.874], [6.027, 3.888, 23.48], [8.879, 6.152, 14.58], [7.971, 7.206, 19.456], [9.527, 5.323, 21.949], [0.58, 11.083, 13.978], [4.288, 6.725, 21.467], [9.534, 1.446, 23.426], [0.777, 1.48, 21.468], [4.283, 7.984, 23.049], [5.24, 9.502, 12.843], [6.977, 7.596, 15.531], [9.536, 9.138, 23.479], [7.784, 9.453, 21.665], [4.286, 9.452, 21.66], [3.854, 3.132, 18.04], [9.72, 8.042, 19.282], [4.282, 2.737, 23.052], [6.255, 4.41, 17.297], [4.495, 6.827, 19.3], [1.96, 3.072, 19.718], [7.792, 0.99, 19.23], [7.886, 6.224, 17.755], [0.778, 2.738, 23.05], [2.69, 10.974, 19.767], [0.778, 4.204, 21.659], [0.78, 7.988, 23.045], [4.484, 10.76, 17.858], [7.574, 10.418, 17.626], [0.546, 10.171, 15.938], [6.037, 1.447, 23.423], [4.28, 4.199, 21.657], [2.53, 6.695, 23.411], [9.534, 10.575, 21.952], [7.776, 6.73, 21.468], [2.529, 5.318, 21.946], [7.778, 4.203, 21.661], [0.772, 6.728, 21.465], [6.112, 5.554, 19.809], [4.409, 2.328, 15.597], [6.005, 10.752, 19.926], [2.602, 6.999, 16.392], [2.62, 8.137, 19.412], [2.531, 9.135, 23.477], [3.933, 5.644, 17.696], [4.575, 1.585, 19.354], [2.537, 5.572, 19.854], [6.031, 6.695, 23.425], [9.156, 2.635, 18.985], [6.031, 9.137, 23.482], [2.718, 9.778, 18.109], [6.036, 10.57, 21.954], [7.789, 1.48, 21.47], [0.494, 1.696, 19.283], [7.812, 4.201, 18.747], [6.029, 5.322, 21.951], [8.754, 4.082, 16.803], [9.528, 3.889, 23.479], [2.531, 1.446, 23.419], [7.782, 7.985, 23.053], [2.53, 3.887, 23.477], [9.589, 10.803, 19.898], [9.187, 5.427, 19.81], [0.783, 9.455, 21.655], [9.527, 6.696, 23.421], [2.534, 10.571, 21.952], [6.432, 1.444, 13.796], [-0.387, 3.141, 16.091], [5.313, 3.152, 13.945], [1.304, 5.932, 17.689], [6.184, 3.652, 12.466], [6.472, 2.625, 19.117], [5.852, 4.531, 14.96], [4.648, 4.153, 16.689], [1.34, 2.544, 12.347], [9.728, 1.314, 16.021], [7.561, 9.726, 14.013], [8.774, 1.076, 13.999], [8.597, 7.901, 14.123], [2.582, 10.661, 16.03], [4.0, 8.162, 17.232], [9.123, 3.174, 14.364], [9.809, 8.869, 14.998], [0.903, 10.834, 17.876], [4.765, 8.837, 11.201], [6.03, 9.164, 17.04], [2.264, 4.226, 18.434], [9.064, 2.104, 12.042], [0.927, 3.193, 17.419]]}, "run_times": ["melt and quench of 2 cells with the learned potential PET-MAD, 64 runs (167 atoms): 2,076 to 5,847 s each on 4 vCPUs (AMD EPYC, Intel Xeon).", "r²SCAN relaxation, 128 runs (167 atoms): 122 to 1,165 s each on 16 vCPUs (AMD EPYC, Intel Xeon).", "HSE06 single point, 4 runs (167 atoms): 754 to 1,381 s each on 16 vCPUs (Intel Xeon)."]}